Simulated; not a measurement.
{"formula": "Ba4CuZn3", "space_group": "Pmm2", "property": "electric field gradients and quadrupole couplings", "method": {"name": "r²SCAN", "program": "dft", "known_error": "In our tests on 74 crystals, 83 quadrupole couplings of various elements lay typically 10% from the measured ones, and within 25% four times in five, though small ones can be far off."}, "notes": ["The gradients are for atoms at rest. Vzz is the tensor's principal value of largest size. A coupling is the size of eQVzz/h, for the isotope's tabulated quadrupole moment Q (Stone, IAEA, INDC(NDS)-0833, 2021). A site's number counts its element's sites in the structure's order."], "values": {"sites": {"Ba1": {"Vzz_1e21_V_per_m2": -5.81, "asymmetry": 0.71, "isotope": "137Ba", "quadrupole_coupling_size_MHz": 33.1, "highest_NQR_line_MHz": 17.9}, "Ba2": {"Vzz_1e21_V_per_m2": -4.98, "asymmetry": 0.28, "isotope": "137Ba", "quadrupole_coupling_size_MHz": 28.4, "highest_NQR_line_MHz": 14.4}, "Ba3": {"Vzz_1e21_V_per_m2": -7.01, "asymmetry": 0.56, "isotope": "137Ba", "quadrupole_coupling_size_MHz": 40.0, "highest_NQR_line_MHz": 21.0}, "Ba4": {"Vzz_1e21_V_per_m2": -4.97, "asymmetry": 0.78, "isotope": "137Ba", "quadrupole_coupling_size_MHz": 28.4, "highest_NQR_line_MHz": 15.6}, "Cu": {"Vzz_1e21_V_per_m2": -2.55, "asymmetry": 0.0, "Vzz_axis": "along a", "isotope": "63Cu", "quadrupole_coupling_size_MHz": 13.6, "highest_NQR_line_MHz": 6.79}, "Zn1": {"Vzz_1e21_V_per_m2": -3.54, "asymmetry": 0.14, "isotope": "67Zn", "quadrupole_coupling_size_MHz": 10.4, "highest_NQR_line_MHz": 3.12}, "Zn2": {"Vzz_1e21_V_per_m2": -3.73, "asymmetry": 0.15, "isotope": "67Zn", "quadrupole_coupling_size_MHz": 11.0, "highest_NQR_line_MHz": 3.29}, "Zn3": {"Vzz_1e21_V_per_m2": -3.59, "asymmetry": 0.53, "isotope": "67Zn", "quadrupole_coupling_size_MHz": 10.6, "highest_NQR_line_MHz": 3.03}}}, "structure": {"cell": {"a": 4.591, "b": 5.226, "c": 11.377}, "sites": [["Ba", "1a", 0, 0, 0], ["Ba", "1b", 0, 0.5, 0.4879], ["Ba", "1c", 0.5, 0, 0.6972], ["Ba", "1d", 0.5, 0.5, 0.1941], ["Cu", "1a", 0, 0, 0.3007], ["Zn", "1b", 0, 0.5, 0.8014], ["Zn", "1c", 0.5, 0, 0.3837], ["Zn", "1d", 0.5, 0.5, 0.8915]], "relaxed_in": "r²SCAN", "starting_structure": "a calculated one from the Alexandria database"}, "ground_state": {"method": "r²SCAN", "program": "dft", "energy_above_hull_meV_per_atom": 38, "magnetic_order": "none"}, "notes_on_the_results": {"notes": ["By Löwdin's projections, Cu's d orbitals hold 9.80 electrons, and dxy + dx²−y² − (dxz + dyz)/2 − dz² is +0.01, with z along the axis of Vzz. These counts move charge from anions to cations, so they compare only between sites with like neighbours, and to about 0.03 electron. A positive imbalance makes Vzz more positive, but uneven p orbitals, which aren't counted, often outweigh it.", "At Ba1, Ba2, Ba3, Ba4, Zn1, Zn2 and Zn3, a coarser mesh of k-points may change the gradient by up to a quarter, or by 0.04 × 10²¹ V/m² where it is small."]}, "run_times": {"this_property": ["r²SCAN single point with electric field gradients, 2 runs (8 atoms): 28 s (720 k-points) and 43 s (1,430 k-points) on 16 vCPUs (AMD EPYC).", "r²SCAN single point (8 atoms, 336 k-points): 72 s on 4 vCPUs (AMD EPYC).", "Together these used 24 vCPU-minutes."]}}